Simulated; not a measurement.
{"formula": "Na4BrCl3", "space_group": "Pm-3m", "property": "band gap", "method": {"name": "HSE06, without phonons or spin–orbit coupling, but for the values that name the coupling", "program": "dft"}, "values": {"band_gap_eV": 6.19, "gap_type": "direct", "valence_top_at": "Γ", "conduction_bottom_at": "Γ", "least_direct_gap_eV": 6.19, "band_gap_with_spin_orbit_eV": 6.1}, "structure": {"cell": {"a": 5.702}, "sites": [["Na", "1a", 0, 0, 0], ["Na", "3c", 0, 0.5, 0.5], ["Br", "1b", 0.5, 0.5, 0.5], ["Cl", "3d", 0.5, 0, 0]], "relaxed_in": "r²SCAN", "starting_structure": "a calculated one from the Alexandria database"}, "ground_state": {"method": "r²SCAN", "program": "dft", "energy_above_hull_meV_per_atom": 10, "band_gap_eV": 5.66, "magnetic_order": "none"}, "notes_on_the_results": {"notes": ["The gap with spin–orbit coupling is HSE06's, less the 0.09 eV that the coupling takes from the gap in r²SCAN on this structure."], "on_the_method": {"known_error": "In our tests on 19 halides to which it gave over 6 eV, HSE06 was 2 eV narrower than the measured gap on average."}}, "run_times": {"this_property": ["HSE06 single point (8 atoms, 32 k-points): 9 s on 16 vCPUs (Intel Xeon).", "r²SCAN+SOC single point with band energies (8 atoms, 54 k-points, with a search for the band edges over many further k-points): 5 s on 16 vCPUs (Intel Xeon).", "Together these used 3.7 vCPU-minutes.", "Of these, the runs added for a study of the band edges with spin–orbit coupling (methods run: r²SCAN+SOC) used 80 vCPU-seconds.", "A calculation may also rest on runs that weren't added for it."]}}